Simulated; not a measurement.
{"fragment": "Al(C2H5)Cl2", "formula": "AlC2H5Cl2", "face": "IrAl(110)", "about": "Part of a network of reactions for the thermal atomic layer deposition of IrAl on itself. The slab was cut from the crystal at rev-vdW-DF2's lattice (a = 3.006 Å), and is 6.5 Å thick, with its lowest 50% of atoms held and Al and Ir outermost. In rev-vdW-DF2 it had the lowest surface energy, by only 1 to 3%, of 8 endings of 5 low-index faces that aren't polar, each in its smallest cell, at chemical potentials midway between those of the film's equilibria with its two neighbouring solids. In rev-vdW-DF2's tests of this slab with Cl, CO and an adatom, a finer k-mesh than the energies' moved an energy of adsorption by up to 0.04 eV (2.2%), a wider cell (where the site was the same) by 0.02 eV (1.0%), and more held layers by 0.08 eV (4.1%), where the percentages are of those energies' mean size.", "method": "Plane-wave PAW DFT. rev-vdW-DF2 made the structures and vibrations, from starts that learned potentials proposed, and r²SCAN+rVV10, optB88-vdW and RPBE are single points on those structures. optB88-vdW is close kin to rev-vdW-DF2, so their agreement shows little, and RPBE has no dispersion, so it binds large fragments too weakly. A star marks what is adsorbed. Each fragment is alone in its cell on a clean face, where a film that grows is crowded and rough. Energies are electronic, with no zero-point energy unless they say so. The slab is Al32Ir32, with its lowest 32 atoms held, in a cell of 1.02 nm² by 25 Å, with a dipole correction. Its k-mesh is 2×2 shifted for structures and 3×3 for energies, which are extrapolated from a Gaussian smearing of 0.2 eV. Each energy had a search for lower electronic states. rev-vdW-DF2's also tested for a magnet, and the other methods have spin only where it found one. Free molecules and solids were relaxed in rev-vdW-DF2 too, in cells and meshes of their own, and each method has one cutoff for them and the slab. Atoms count as bonded within 1.22 times the sum of their covalent radii plus 0.1 Å, and hollows of different stacking aren't told apart. Wavenumbers are with the slab held still, so by the reduced mass the stretch of a bond to one of its atoms is too low, by up to about half where that atom is much the lighter.", "search": "The learned potential PET-MAD relaxed 112 starts, which were made by docking it at random sites. It then tried 96 changes to the lowest. Another learned potential relaxed 144 more starts. DFT relaxed 5 of the proposed structures.", "known_errors": ["Against 9 binding energies of H, O and small molecules on Ru, Rh and Ir, derived from measurements, the mean absolute error was 0.33 eV (29% of the mean size) in rev-vdW-DF2, 0.49 (43%) in r²SCAN+rVV10, 0.33 (29%) in optB88-vdW and 0.29 (25%) in RPBE. In rev-vdW-DF2, all of them were too strong. RPBE's error is mostly that of NH₃ and two alkanes, which it binds too weakly or not at all. In rev-vdW-DF2, 7 differences between them of over 0.2 eV (0.61 on average) were 25% off, and 100% had the right sign. So rev-vdW-DF2 missed our pass mark (0.2 eV and 25%, with differences under 50% off and 85% right in sign). Trends between faces are barely tested. No measured case had a halogen, a precursor or a large ligand, or was on Mo or a compound.", "In all 26 whole reactions that were checked against tabulated enthalpies (of metal halides, carbonyls and RuO₄), all four methods put the way from the gaseous precursor to the film too far uphill, by a mean 1.6 to 1.9 eV a molecule (47% to 57% of the mean size). Their spread doesn't show this error, and how it's shared among the steps is unknown.", "A random 75 early fragments were searched again, about three times as hard and from another seed. In rev-vdW-DF2 that found a state over 0.1 eV lower (3% of a mean formation energy) in 6 of them, by at most 0.8 eV. The larger ones among them had had about 50 to 65 starts on PET-MAD, where later ones have 112."], "first_starts_that_became_something_else_on_PET-MAD": {"Al(C2H5)Cl* + Cl*": 8, "AlCl2* + C2H5*": 1}, "adsorption_energy_eV": {"reaction": "Al(C2H5)Cl2(g) → Al(C2H5)Cl2*", "rev-vdW-DF2": -2.04, "r²SCAN+rVV10": -2.27, "optB88-vdW": -2.06, "RPBE": -0.91, "range": "1.36 eV, 75% of their mean size (0.23 eV without RPBE)", "signs": "agree"}, "formation_energy_eV": {"reaction": "Al(solid) + 2 CH4(g) + 2 HCl(g) → Al(C2H5)Cl2* + 2.5 H2(g)", "rev-vdW-DF2": -2.8, "r²SCAN+rVV10": -2.93, "optB88-vdW": -3.07, "RPBE": -1.4, "range": "1.67 eV, 65% of their mean size (0.27 eV without RPBE)", "signs": "agree"}, "desorption": {"about": "Whole, by detailed balance with an ideal gas, assuming that every collision sticks with no barrier, on 15 sites a nm². It may react sooner. The adsorbate's atoms vibrate harmonically on a rigid slab, with imaginary modes and those under 50 cm⁻¹ raised to that, which understates the entropy of what is loosely bound.", "°C": [200, 300, 400], "rev-vdW-DF2_zero_point_change_on_adsorbing_eV": 0.01, "free_energy_of_adsorption_at_10_Pa_eV": {"rev-vdW-DF2": [-0.66, -0.38, -0.11], "r²SCAN+rVV10": [-0.88, -0.6, -0.33], "optB88-vdW": [-0.67, -0.4, -0.12], "RPBE": [0.47, 0.75, 1.03]}, "log10_rate_constant_per_s": {"rev-vdW-DF2": [-3.2, 0.5, 3.0], "r²SCAN+rVV10": [-5.5, -1.5, 1.3], "optB88-vdW": [-3.3, 0.3, 2.9], "RPBE": [8.9, 10.4, 11.5], "range": [14.4, 11.9, 10.2], "range_without_RPBE": [2.3, 2.0, 1.7]}}, "in_rev-vdW-DF2": {"bonded": "Al to 1 Al and 1 Ir; Cl to 1 Ir; Cl to 1 Al", "bonds_to_the_slab_Å": {"Al1–Ir(s)": [2.46], "Al1–Al(s)": [3.02], "Cl9–Ir(s)": [2.55], "Cl10–Al(s)": [2.45]}, "own_bonds_Å": {"Al1–C2": 1.97, "C2–C5": 1.53, "Al1–Cl9": 2.34, "Al1–Cl10": 2.3}, "bader_charge_e": -0.01, "bader_charges_e": {"Al1": 2.18, "C2": -0.65, "C5": 0.03, "Cl9": -0.67, "Cl10": -0.85}, "work_function_eV": {"clean": 5.22, "with_it": 5.2}, "d_band_centre_of_the_bonded_atoms_when_clean_eV": -1.69, "largest_move_of_a_slab_atom_Å": 0.22, "wavenumbers_cm-1": "54 58 59 77 92 122 142 158 179 212 236 264 319 329 597 616 897 928 980 1150 1208 1362 1391 1438 1447 2893 2916 2948 2963 2980", "poses_and_their_eV_above_it_on_the_structures_mesh": [["Al to 1 Al and 1 Ir; Cl to 1 Ir; Cl to 1 Al", 0.0], ["Al to 1 Al and 1 Ir; Cl to 1 Ir; Cl to 1 Al and 1 Ir", 0.09], ["Al to 1 Ir; Cl to 1 Ir; Cl to 1 Al", 0.1], ["Al to 1 Al and 1 Ir; Cl to 1 Ir; Cl to 1 Al and 1 Ir", 0.15]], "structure_Å": "Al1 0.00 0.00 2.21; C2 -0.02 -1.26 3.72; H3 0.09 -0.67 4.65; H4 0.87 -1.90 3.65; C5 -1.30 -2.11 3.77; H6 -1.45 -2.67 2.83; H7 -1.27 -2.85 4.59; H8 -2.20 -1.49 3.92; Cl9 1.88 1.38 2.29; Cl10 -1.45 1.74 2.63; Al(s) -1.21 1.91 0.20; Ir(s) -0.26 -0.56 -0.18; Ir(s) 1.42 1.92 -0.16"}, "run_times": ["a search for a fragment's poses with the learned potential PET-MAD (74 atoms): 381 s on 16 vCPUs (AMD EPYC).", "relaxations with a learned potential, and not DFT (74 atoms): 24 s on one shared H100.", "rev-vdW-DF2 relaxation of a slab, 6 runs (64 to 74 atoms): 18 to 171 s each on 16 vCPUs (AMD EPYC).", "rev-vdW-DF2 single point on a slab, with a search for lower electronic states, 3 runs (64 to 74 atoms): 13 to 170 s each on 16 vCPUs (AMD EPYC).", "r²SCAN+rVV10 single point on a slab, with a search for lower electronic states, 2 runs (64 to 74 atoms): 79 to 242 s each on 16 vCPUs (AMD EPYC, Intel Xeon).", "optB88-vdW single point on a slab, with a search for lower electronic states, 2 runs (64 to 74 atoms): 30 to 43 s each on 16 vCPUs (AMD EPYC).", "RPBE single point on a slab, with a search for lower electronic states, 2 runs (64 to 74 atoms): 19 to 108 s each on 16 vCPUs (AMD EPYC, Intel Xeon).", "rev-vdW-DF2 force constants of an adsorbate by finite differences in the DFT code, 2 runs (74 atoms): 327 to 540 s each on 16 vCPUs (AMD EPYC)."]}